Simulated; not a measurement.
{"formula": "BaAgGe2", "space_group": "Cmcm", "property": "orbital make-up of the electronic states", "method": {"name": "r²SCAN, with Löwdin's projections of the states", "program": "our DFT code", "known_error": "In our tests on 61 crystals, our DFT code and VASP agreed within 0.05 eV on a centre and 1 point on a share nine times in ten, but another choice of orbitals often changes a share by 10 to 60% of itself, and typically moves a centre by 0.1 eV, or by 0.3 for an early metal's d and 0.7 for a metal's p."}, "notes": ["Our DFT code projects the states on free atoms' orbitals, made orthogonal by Löwdin's method, and our own script averages over energy, so counts and shares are approximate.", "A shell's centre is the mean energy of the middle 80% of its filled states, over all its element's atoms, and its marks are the means around their 10% and 90% points. Its count includes its share of the bonds, so a formally empty shell has one too.", "Energies are from the Fermi level, and states are counted down to −12 eV, or −17 for Ba 5p, Ge 4s and Ge 4p. A shell may have gaps between its marks, so its centre is a mean and needn't be a level. Weight in a distant band can pull a mark far out, and the centre too.", "Densities of states are of both spins, and are converged to about 5%, except beside narrow peaks and in dips. Those at the Fermi level are averaged over about 0.1 eV, so beside a steep edge they take in its tail.", "The rest of the states lies in shells that aren't named, such as most elements' outer s, or in no orbital, as between the atoms. Most metals' empty p shells aren't projected on, so their neighbours' counts and shares take in part of that weight.", "The empty d shell of Ba is projected on for the shares, and not for the counts.", "The d shell of Ba is wide enough to take in part of the neighbours' states, so its weight at the Fermi level can be too high.", "These states are calculated without spin–orbit coupling, which would split Ba 5p."], "values": {"filled_shells": {"Ba 5p": {"electrons_per_atom": 6.0, "centre_eV": -14.02, "lower_mark_eV": -14.2, "upper_mark_eV": -13.6}, "Ag 4d": {"electrons_per_atom": 9.8, "centre_eV": -5.4, "lower_mark_eV": -6.2, "upper_mark_eV": -4.7}, "Ge 4s": {"electrons_per_atom": 1.6, "centre_eV": -8.47, "lower_mark_eV": -10.8, "upper_mark_eV": -3.7}, "Ge 4p": {"electrons_per_atom": 3.3, "centre_eV": -2.76, "lower_mark_eV": -7.5, "upper_mark_eV": -0.8}}, "states_at_the_fermi_level_per_eV_per_atom": 0.27, "mean_states_per_eV_per_atom_in_ranges_from_the_fermi_level": {"−1.5 to 0 eV": 0.38, "−0.3 to 0 eV": 0.21, "0 to 0.3 eV": 0.33, "0 to 1.5 eV": 0.36}, "shares_at_the_fermi_level_percent": {"Ge 4p": 53, "Ba 5d": 29, "Ge 4s": 4, "Ag 4d": 3, "the rest": 10}, "states_at_the_fermi_level_per_eV_per_atom_of_its_element": {"Ba 5d": 0.32, "Ag 4d": 0.036, "Ge 4s": 0.021, "Ge 4p": 0.29}}, "structure": {"cell": {"a": 4.534, "b": 12.583, "c": 7.429}, "sites": [["Ba", "4c", 0, 0.154, 0.25], ["Ag", "4c", 0, 0.8876, 0.25], ["Ge", "8f", 0, 0.4099, 0.072]], "relaxed_in": "r²SCAN", "starting_structure": "a calculated one from the Alexandria database"}, "ground_state": {"method": "r²SCAN", "program": "our DFT code", "energy_above_hull_meV_per_atom": 54, "magnetic_order": "none"}, "notes_on_the_results": {"notes": ["Within 1.5 eV of the Fermi level the density of states, per eV and atom and averaged over about 0.1 eV, is highest (0.58) at −1.40 eV. Within 1.5 eV of the Fermi level it is lowest (0.18) at −0.25 eV."]}, "run_times": {"this_property": ["Our DFT code, r²SCAN single point with density of states, 2 runs (8 atoms, 320 k-points, 2,304-point k-mesh for the density of states): 43 to 46 s each on 16 vCPUs (Intel Xeon).", "Of these, the runs added for the analysis of the shells (methods run: r²SCAN) used 11 vCPU-minutes.", "Of these, the runs added for the analysis of the Fermi level (methods run: r²SCAN) used 12 vCPU-minutes.", "A calculation may also rest on runs that weren't added for it."]}}